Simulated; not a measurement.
{"formula": "NbRu", "space_group": "P4/mmm", "property": "thermal expansion", "method": {"name": "harmonic phonons by finite displacements in r²SCAN", "program": "Our DFT code for the forces and phonopy 4.13 for the interpolation, with our own scripts for the force constants and sums", "known_error": "In our tests of r²SCAN, 11 of 136 crystals with a measured structure had an imaginary mode, and in 7 crystals whose lowest mode was at 20i to 73i cm⁻¹, VASP's lay within 9 cm⁻¹ of it."}, "notes": ["The electrons are smeared by 0.15 eV, which weakens any anomaly that comes from the Fermi surface.", "In a metal an imaginary mode can depend on the functional: in our test on a compound without moments, one of about 70i cm⁻¹ in r²SCAN was a real 75 in PBEsol.", "The k-points can move a metal's low modes far: in our tests a denser mesh raised one by half in one metal, and made a large imaginary one real in another.", "Wavevectors q are in the reciprocal axes of the conventional cell.", "The remaining notes are on the crystal's structure and ground state.", "A real form can lie above another if it is made at high pressure or temperature. DFT can also misrank two forms, as r²SCAN puts rutile above anatase, and hcp Co above bcc."], "caution": "Some of these results are doubtful; see the notes after them.", "structure": {"cell": {"a": 3.051, "c": 3.39}, "sites": [["Nb", "1a", 0, 0, 0], ["Ru", "1d", 0.5, 0.5, 0.5]], "relaxed_in": "r²SCAN", "starting_structure": "a calculated one from the Materials Project"}, "values": {"mean_linear_expansion_at_300_K_1e-6_per_K": null}, "ground_state": {"method": "r²SCAN", "program": "our DFT code", "energy_above_hull_meV_per_atom": 80, "magnetic_order": "none"}, "notes_on_the_results": {"notes": ["No expansion was calculated, since the quasi-harmonic approximation needs every phonon to be real.", "The imaginary modes weren't calculated again with more k-points, although too few can make one where the bands are steep.", "There are imaginary modes at 4 of the 10 wavevectors that were calculated. The lowest calculated mode is 158i cm⁻¹ at q = (1/4, 1/4, 1/2). It has 58% of its kinetic energy on Ru and 42% on Nb. Ru moves furthest. So the crystal, as calculated, would distort at 0 K, unless zero-point motion prevents it. Heat can make such a structure stable, which harmonic phonons can't show.", "The remaining notes are on the crystal's structure and ground state.", "The crystal lies 80 meV per atom above another structure of this formula, one built by analogy with a form of Nb₅VRu₆, in space group Immm."]}, "run_times": {"this_property": ["Our DFT code, r²SCAN single point (2 atoms, 7,840 k-points): 17 s on 4 vCPUs (AMD EPYC).", "Our DFT code, r²SCAN single point, 16 runs: from 14 s (4 atoms, 3,920 k-points) to 1.8 min (8 atoms, 1,960 k-points) on 16 vCPUs (AMD EPYC), summing to 12 min.", "phonopy, phonon spectrum and thermal properties from given force constants (2 atoms): 2 s on 4 vCPUs (AMD EPYC).", "phonopy, phonon density of states from given force constants (2 atoms): 2 s on 4 vCPUs (AMD EPYC).", "Together these used 3.2 vCPU-hours."]}}